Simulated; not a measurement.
{"formula": "NbSeBr3", "space_group": "P2/c", "property": "dielectric response", "method": {"name": "r²SCAN perturbation theory for the field, and r²SCAN+rVV10 finite displacements for the vibrations, at 0 K", "program": "dft", "known_error": "In our tests against measurements, in r²SCAN, electronic permittivities over 5, in transition metals' compounds, were typically 16% too high (12 crystals), and static ones under 20 in those compounds were 13% off (10, mostly measured at room temperature)."}, "notes": ["In our tests on crystals that have gaps under 1.5 eV and no Pb or Bi, the electronic permittivity was up to 40% off.", "The indices and the reflectance, at normal incidence, hold well below the gap and above the vibrations, and the polarisability is by Clausius and Mossotti's relation. A single permittivity is a mean over directions, and the single index and the reflectance follow from the mean electronic permittivity. The principal indices are listed lowest first, and the birefringence is their spread.", "Tensors have x along a and y in the plane of a and b, and a Born tensor is that of the atom at its site's listed position, with a row for each direction of the field. An element's sites are numbered in the structure's order.", "The listed frequencies are harmonic, at Γ and transverse, with each degenerate set given once. Stability away from Γ wasn't calculated."], "caution": "Some of these results are doubtful; see the notes after them.", "structure": {"cell": {"a": 6.604, "b": 6.921, "c": 12.538, "beta": 99.07}, "sites": [["Nb", "4g", 0.0709, 0.142, 0.15], ["Se", "4g", 0.1637, 0.4143, 0.2996], ["Br", "4g", 0.1566, 0.1877, 0.5439], ["Br", "4g", 0.2556, 0.0639, 0.8074], ["Br", "4g", 0.3648, 0.2962, 0.0736]], "relaxed_in": "r²SCAN+rVV10", "starting_structure": "a calculated one from the Materials Project"}, "values": {"static_permittivity": 7.31, "electronic_permittivity": 5.42, "ionic_permittivity": 1.88, "refractive_index": 2.33, "principal_refractive_indices": [2.098, 2.292, 2.571], "birefringence": 0.473, "reflectance_below_the_gap": 0.159, "electronic_polarisability_Å3_per_formula_unit": 20.1, "static_permittivity_tensor": [[8.27, 0, -0.98], [0, 4.89, 0], [-0.98, 0, 8.76]], "electronic_permittivity_tensor": [[5.59, 0, -0.58], [0, 4.4, 0], [-0.58, 0, 6.28]], "born_charges_e": [{"site": "Nb", "mean": 2.83, "tensor": [[2.8, 0.34, -0.92], [0.27, 1.84, 0.07], [-0.87, 0.04, 3.85]]}, {"site": "Se", "mean": 0.16, "tensor": [[0.72, 0.03, 0.49], [-0.46, -0.06, -0.24], [0.24, -0.18, -0.19]]}, {"site": "Br1", "mean": -1.01, "tensor": [[-0.32, -0.16, -0.01], [-0.16, -0.64, 0.42], [-0.11, 0.72, -2.06]]}, {"site": "Br2", "mean": -0.74, "tensor": [[-0.85, -0.56, -0.1], [-0.41, -0.58, -0.24], [0.17, -0.08, -0.78]]}, {"site": "Br3", "mean": -1.24, "tensor": [[-2.34, -0.76, 0.54], [-0.53, -0.57, 0.32], [0.57, 0.38, -0.82]]}], "infrared_active_frequencies_cm-1": [40, 48, 54, 73, 76, 95, 97, 104, 118, 122, 125, 127, 130, 135, 151, 155, 156, 165, 187, 204, 227, 236, 242, 259, 280, 298, 334], "permittivity_that_each_adds": [0.0, 0.0, 0.38, 0.03, 0.06, 0.0, 0.0, 0.0, 0.06, 0.07, 0.0, 0.16, 0.01, 0.0, 0.02, 0.0, 0.04, 0.15, 0.13, 0.0, 0.5, 0.09, 0.04, 0.01, 0.07, 0.02, 0.01], "other_optical_frequencies_cm-1": [33, 43, 53, 60, 60, 69, 77, 87, 89, 101, 113, 118, 120, 122, 124, 143, 143, 152, 154, 165, 168, 178, 201, 232, 243, 248, 250, 270, 292, 333], "highest_polar_longitudinal_frequency_cm-1": 336}, "ground_state": {"method": "r²SCAN+rVV10", "program": "dft", "energy_above_hull_meV_per_atom": 0, "magnetic_order": "none"}, "notes_on_the_results": {"notes": ["The least direct gap is only 1.08 eV in r²SCAN+rVV10, whose gaps are usually too narrow, so the electronic permittivity and the figures that grow with it may be too large. In our tests r²SCAN's ε∞ was 7% above measurement in GaAs, but 29% in Cu₂O, whose band edge has d states.", "Of the 1.88 that the ions add to the mean permittivity, 0.50 comes from the vibration at 227 cm⁻¹ (kinetic energy 58% Nb and 36% Br), 0.38 from that at 54 cm⁻¹ (60% Se and 39% Br) and 0.16 from that at 127 cm⁻¹ (88% Br). The polar vibrations' mean frequency, weighted by what each adds and taken over inverse squares, is 98 cm⁻¹.", "The lowest optical vibration's kinetic energy is 52% Se, 33% Br and 15% Nb, and the highest one's 67% Se and 31% Nb.", "The structure's symmetry forbids piezoelectricity.", "The remaining notes are on the crystal's structure and ground state.", "At its size, the gap in r²SCAN+rVV10 is typically 20 to 40% too narrow, by our tests, and can be under half the real one."]}, "run_times": {"this_property": ["r²SCAN+rVV10 finite-difference Γ-point phonons with their ground state (20 atoms, 48 k-points): 12 s on one H100 GPU.", "r²SCAN DFPT permittivity and Born charges with their ground state (20 atoms, 48 k-points, further k-points of its own for the field's response): 29 s on 16 vCPUs (AMD EPYC).", "Together these used 7.7 vCPU-minutes and 12 s of an H100."]}}